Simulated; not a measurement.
{"formula": "MgPtZn2", "space_group": "I4/mmm", "property": "plasma frequency and Fermi velocity", "method": {"name": "r²SCAN", "program": "The DFT code and BoltzTraP2 26.3.1", "known_error": "In our tests on 28 metals, its plasma frequencies missed the measured ones by 13% in the median and were mostly too high, most of all in the magnets Fe and FeSn, at 1.7 and 2.6 times the measured."}, "notes": ["BoltzTraP2 interpolated the bands from 301 irreducible k-points. The sums over the Fermi surface are at 300 K, without spin–orbit coupling. The plasma frequency is Drude's, unscreened. All electrons are taken to have one mean free path λ, which isn't calculated. Correlations that make electrons heavier are left out."], "caution": "The crystal's structure or ground state is in some doubt; see the notes after the results.", "structure": {"cell": {"a": 3.836, "c": 7.979}, "sites": [["Mg", "2a", 0, 0, 0], ["Pt", "2b", 0, 0, 0.5], ["Zn", "4d", 0, 0.5, 0.25]], "relaxed_in": "r²SCAN", "starting_structure": "a calculated one from the Open Quantum Materials Database"}, "values": {"plasma_frequency_eV": 6.79, "rms_fermi_velocity_1e5_m_per_s": 11.0, "resistivity_times_mean_free_path_1e-16_ohm_m2": 12.1, "lowest_plasma_frequency_eV": 5.39, "highest_plasma_frequency_eV": 7.39, "resistivity_times_mean_free_path_along_best_axis_1e-16_ohm_m2": 10.8, "resistivity_times_mean_free_path_along_worst_axis_1e-16_ohm_m2": 16.0}, "ground_state": {"method": "r²SCAN", "program": "dft", "energy_above_hull_meV_per_atom": 4, "magnetic_order": "none"}, "notes_on_the_results": {"notes": ["The plasma frequency is 7.39 eV in the ab plane and 5.39 along c, with a root mean square of 6.79. On their own k-mesh, these sums have 0.21 states per eV and atom at the Fermi level.", "The resistivity times λ is 10.8 × 10⁻¹⁶ Ω m² in the ab plane and 16.0 along c, with a harmonic mean of 12.1.", "The remaining notes are on the crystal's structure and ground state.", "Learned potentials relaxed some other structures of this formula and put them higher, and DFT didn't calculate them, so one may still be lower."]}, "run_times": {"this_property": ["r²SCAN single point with band energies, 3 runs (4 atoms, 800 k-points): from 8 s (bands at 114 k-points) to 11 s (bands at 301 k-points) on 4 vCPUs (AMD EPYC), summing to 29 s.", "BoltzTraP2, band interpolation and Boltzmann transport, 2 runs (4 atoms, 3 bands): 7 s (114 irreducible k-points) and 7 s (301 irreducible k-points) on 4 vCPUs (Intel Xeon).", "Together these used 2.9 vCPU-minutes."]}}